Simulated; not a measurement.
{"material": "amorphous HfO₂ on In₂AsP", "family": "amorphous insulators on silicon, germanium and other cubic channels", "design": {"channel": "In2AsP", "host": "Hf", "guest": null, "share": 0.1, "nitrogen": 0}, "what": "one periodic stack of amorphous HfO₂ and In₂AsP(001), with two interfaces", "formula": "Hf48In48As20O108P20", "method": "A stack is periodic, with two abrupt interfaces on In₂AsP(001), and has no native oxide, interlayer, hydrogen or fixed charge. Both of the channel's faces end in In. The insulator has just enough extra anions to take the electrons of the faces' cut bonds. The channel is an unstrained, ordered cell of eight atoms, and not a random alloy. The insulator was melted and quenched between the faces by the learned potential PET-MAD, with every mass set to 25 u, under restraints that keep the channel whole, its back bonds free of anions, the anions apart and the film unpolarised. Then r²SCAN relaxed it for up to about eight steps at one k-point, with the channel's inner planes held, and lined up the two sides by the potentials at their atoms. The insulator's edges are medians over 6 cells of the glass alone, which PET-MAD quenched and r²SCAN relaxed. They are from PBE0 with 1/ε∞ of exact exchange, in one snapshot of PET-MAD's zero-point and 300 K vibrations. The channel's edges are HSE06's at r²SCAN's lattice, with the valence edge raised as spin–orbit coupling raises r²SCAN's. The code is our DFT code, but for the channel's lattice and spin–orbit shift and the glass's ε∞, which are VASP's.", "check_against_measurements": {"summary": "This method failed its check, against internal photoemission from one group on 12 channels and photoemission from seven groups on silicon. Between channels, a change in the insulator's conduction edge over the channel's valence edge was 0.68 eV off (root mean square), where 0.5 was allowed and predicting no change gives 0.70. A change of insulator was 0.69 eV off for electrons, against 0.64, and 0.87 for holes, against 0.92. Without silica, both were about twice as far off as predicting no change. Against internal photoemission, the conduction edges of insulators other than silica lay 0.5 eV too low on silicon, on average, and 0.5 eV too high on germanium. Barriers for holes were 0.7 eV too high on average, and Al₂O₃'s and HfO₂'s on silicon 0.9 to 2.3 eV too high. Nine of the alloy channels weren't compared, SiGe among them. The channel's gap, which the barrier for electrons subtracts, is unchecked, as are the density, the permittivity and the bonds.", "properties": {}}, "caveats": ["The potential feels no long-range field, and it sets where the ions near the interface end up, and so the interface's dipole. Melting eight pairs again in r²SCAN moved their mean barriers by up to 0.7 eV, and the standard errors leave that out.", "A stack has a gap if r²SCAN gives it over 0.3 eV at its one k-point. The others are averaged in, and the mean is unsound if they are the majority.", "By our own rule, a cell is partly crystallised if its cations' strongest Bragg peak is over half a perfect crystal's. Glassy ones have 0.15 to 0.4 of it, and some lie between.", "The hybrid's gaps of these glasses can miss those of real films by about 2 eV either way. Silica's is 9.9 eV against a measured 8.9 (Afanas'ev and Stesmans, 2000)."], "this_stack": {"electron_barrier_ev": 2.783, "hole_barrier_ev": 2.706, "r2scan_gap_at_one_k_point_ev": 1.463}, "mean_of_all_stacks": {"electron_barrier_ev": 2.99, "hole_barrier_ev": 2.499, "percent_with_a_gap": 100.0}, "partly_crystallised": false, "strongest_bragg_peak_of_the_cations": 0.186, "mean_atom_of_the_channel_faces": {"bonds_to_insulator_anions": 2.5, "bonds_to_insulator_cations": 0.062, "bonds_along_the_face": 0.0, "share_with_under_four_bonds": 0.0}, "largest_force_left_ev_angstrom": 0.071, "quench_ps": 13.8, "structure_from_learned_potential": {"lattice_angstrom": [[12.012, 0.0, 0.0], [0.0, 12.012, 0.0], [0.0, 0.0, 31.758]], "sites_fractional": [["In", 0.0447, 0.0245, 0.4697], ["In", 0.2509, 0.2543, 0.4669], ["In", 0.998, 0.4796, 0.4757], ["In", 0.2248, 0.719, 0.4774], ["In", 0.533, 0.0105, 0.4745], ["In", 0.7449, 0.2467, 0.4854], ["In", 0.5538, 0.4909, 0.4761], ["In", 0.7428, 0.7451, 0.482], ["P", 0.1175, 0.3703, 0.4233], ["As", 0.3915, 0.1263, 0.426], ["P", 0.1376, 0.8691, 0.4275], ["As", 0.3823, 0.6105, 0.4304], ["P", 0.6421, 0.363, 0.4232], ["As", 0.882, 0.1306, 0.4302], ["P", 0.6262, 0.8636, 0.429], ["As", 0.8843, 0.6325, 0.4305], ["In", 0.9987, 0.246, 0.377], ["In", 0.254, 0.0022, 0.3793], ["In", 0.0067, 0.753, 0.379], ["In", 0.2484, 0.5009, 0.3796], ["In", 0.5086, 0.2546, 0.3768], ["In", 0.7512, 0.9999, 0.3819], ["In", 0.4973, 0.7429, 0.3803], ["In", 0.7537, 0.5067, 0.3798], ["P", 0.125, 0.125, 0.3309], ["As", 0.375, 0.375, 0.3309], ["P", 0.125, 0.625, 0.3309], ["As", 0.375, 0.875, 0.3309], ["P", 0.625, 0.125, 0.3309], ["As", 0.875, 0.375, 0.3309], ["P", 0.625, 0.625, 0.3309], ["As", 0.875, 0.875, 0.3309], ["In", 0.004, 0.0, 0.2837], ["In", 0.246, 0.25, 0.2837], ["In", 0.004, 0.5, 0.2837], ["In", 0.246, 0.75, 0.2837], ["In", 0.504, 0.0, 0.2837], ["In", 0.746, 0.25, 0.2837], ["In", 0.504, 0.5, 0.2837], ["In", 0.746, 0.75, 0.2837], ["P", 0.125, 0.375, 0.2364], ["As", 0.375, 0.125, 0.2364], ["P", 0.125, 0.875, 0.2364], ["As", 0.375, 0.625, 0.2364], ["P", 0.625, 0.375, 0.2364], ["As", 0.875, 0.125, 0.2364], ["P", 0.625, 0.875, 0.2364], ["As", 0.875, 0.625, 0.2364], ["In", 0.004, 0.25, 0.1891], ["In", 0.246, 0.0, 0.1891], ["In", 0.004, 0.75, 0.1891], ["In", 0.246, 0.5, 0.1891], ["In", 0.504, 0.25, 0.1891], ["In", 0.746, 0.0, 0.1891], ["In", 0.504, 0.75, 0.1891], ["In", 0.746, 0.5, 0.1891], ["P", 0.125, 0.125, 0.1418], ["As", 0.375, 0.375, 0.1418], ["P", 0.125, 0.625, 0.1418], ["As", 0.375, 0.875, 0.1418], ["P", 0.625, 0.125, 0.1418], ["As", 0.875, 0.375, 0.1418], ["P", 0.625, 0.625, 0.1418], ["As", 0.875, 0.875, 0.1418], ["In", 0.9953, 0.0117, 0.0965], ["In", 0.2431, 0.2533, 0.0917], ["In", 0.002, 0.5026, 0.0958], ["In", 0.249, 0.7476, 0.0961], ["In", 0.5034, 0.0028, 0.0924], ["In", 0.7485, 0.2445, 0.0948], ["In", 0.5039, 0.499, 0.094], ["In", 0.7414, 0.7522, 0.0922], ["P", 0.1161, 0.3865, 0.0439], ["As", 0.3764, 0.1304, 0.0425], ["P", 0.1156, 0.8758, 0.0569], ["As", 0.38, 0.6311, 0.0458], ["P", 0.6124, 0.3565, 0.0504], ["As", 0.8875, 0.1404, 0.0441], ["P", 0.6294, 0.8843, 0.041], ["As", 0.8734, 0.6212, 0.0464], ["In", 0.992, 0.2897, 0.988], ["In", 0.2443, 0.9838, 0.0092], ["In", 0.988, 0.772, 0.0062], ["In", 0.2155, 0.5424, 0.0029], ["In", 0.515, 0.2401, 0.9886], ["In", 0.7605, 0.0144, 0.9958], ["In", 0.489, 0.7744, 0.9969], ["In", 0.7533, 0.466, 0.0096], ["Hf", 0.5174, 0.9432, 0.6075], ["O", 0.3919, 0.3388, 0.8423], ["O", 0.3655, 0.4187, 0.5913], ["O", 0.7657, 0.303, 0.7535], ["O", 0.2116, 0.2592, 0.7531], ["Hf", 0.2365, 0.3148, 0.8167], ["O", 0.2276, 0.9162, 0.8004], ["O", 0.6085, 0.9851, 0.7394], ["Hf", 0.3339, 0.379, 0.9118], ["Hf", 0.1793, 0.6184, 0.7519], ["O", 0.2865, 0.8495, 0.6434], ["Hf", 0.7419, 0.231, 0.9271], ["O", 0.6239, 0.8189, 0.8096], ["Hf", 0.2126, 0.7983, 0.9403], ["Hf", 0.5038, 0.7202, 0.7797], ["O", 0.0175, 0.5388, 0.8508], ["O", 0.6508, 0.0424, 0.5877], ["O", 0.8556, 0.3793, 0.498], ["Hf", 0.0366, 0.898, 0.5717], ["O", 0.9014, 0.1616, 0.7962], ["O", 0.071, 0.9605, 0.6967], ["O", 0.7858, 0.5065, 0.7696], ["O", 0.4577, 0.1558, 0.6902], ["O", 0.6492, 0.1599, 0.7925], ["O", 0.4466, 0.0124, 0.53], ["Hf", 0.28, 0.7725, 0.5808], ["Hf", 0.3649, 0.2629, 0.7222], ["O", 0.8966, 0.7861, 0.6523], ["O", 0.3067, 0.9183, 0.8754], ["Hf", 0.4437, 0.0162, 0.7259], ["O", 0.2898, 0.6949, 0.8998], ["O", 0.8244, 0.6625, 0.8284], ["O", 0.0544, 0.16, 0.9454], ["O", 0.1932, 0.3356, 0.8779], ["O", 0.8675, 0.9519, 0.5997], ["O", 0.8367, 0.0868, 0.9386], ["O", 0.2529, 0.1505, 0.6699], ["O", 0.3624, 0.3608, 0.6714], ["Hf", 0.5165, 0.2489, 0.8129], ["O", 0.0655, 0.0103, 0.6207], ["Hf", 0.0321, 0.4448, 0.6683], ["O", 0.9948, 0.5953, 0.7601], ["O", 0.6982, 0.5614, 0.7015], ["O", 0.6125, 0.3429, 0.9437], ["O", 0.1884, 0.1045, 0.4989], ["O", 0.9212, 0.5823, 0.6835], ["O", 0.4784, 0.5193, 0.5338], ["Hf", 0.6664, 0.8681, 0.6971], ["Hf", 0.0556, 0.2355, 0.8872], ["Hf", 0.7808, 0.4792, 0.5406], ["O", 0.0165, 0.0619, 0.8728], ["O", 0.6867, 0.0746, 0.4959], ["O", 0.9535, 0.9802, 0.5243], ["Hf", 0.9436, 0.0091, 0.8189], ["O", 0.3362, 0.6918, 0.7461], ["Hf", 0.6456, 0.4236, 0.7419], ["O", 0.4411, 0.8165, 0.5856], ["Hf", 0.5361, 0.4109, 0.5781], ["Hf", 0.7005, 0.2032, 0.6028], ["O", 0.4469, 0.5102, 0.9115], ["O", 0.2292, 0.5923, 0.588], ["Hf", 0.2417, 0.7876, 0.8433], ["O", 0.7998, 0.1562, 0.65], ["O", 0.7991, 0.1789, 0.5545], ["O", 0.9062, 0.8961, 0.9722], ["O", 0.7715, 0.9824, 0.8156], ["Hf", 0.7096, 0.5299, 0.8291], ["O", 0.879, 0.3836, 0.6544], ["O", 0.3964, 0.7172, 0.8297], ["O", 0.0718, 0.0475, 0.7771], ["O", 0.3337, 0.8522, 0.9792], ["O", 0.9381, 0.7565, 0.5653], ["Hf", 0.916, 0.4566, 0.8952], ["O", 0.4454, 0.9347, 0.7864], ["O", 0.656, 0.574, 0.9753], ["Hf", 0.8334, 0.2724, 0.6972], ["O", 0.0304, 0.5668, 0.6208], ["Hf", 0.2057, 0.9939, 0.6584], ["O", 0.8877, 0.2613, 0.8817], ["O", 0.1062, 0.7883, 0.8857], ["O", 0.4967, 0.9241, 0.6724], ["O", 0.3341, 0.6892, 0.5276], ["O", 0.5172, 0.7466, 0.9347], ["O", 0.5733, 0.5079, 0.6244], ["O", 0.2472, 0.4636, 0.9497], ["Hf", 0.7277, 0.4923, 0.6441], ["O", 0.5313, 0.7622, 0.7196], ["O", 0.9384, 0.54, 0.5367], ["O", 0.5314, 0.2512, 0.6037], ["O", 0.153, 0.3813, 0.637], ["O", 0.1461, 0.5626, 0.5081], ["O", 0.2808, 0.2088, 0.5749], ["O", 0.029, 0.3702, 0.9268], ["Hf", 0.0466, 0.2027, 0.7568], ["Hf", 0.0337, 0.7032, 0.661], ["Hf", 0.3104, 0.5146, 0.5365], ["O", 0.5849, 0.5778, 0.7818], ["Hf", 0.7944, 0.8162, 0.8052], ["O", 0.3872, 0.051, 0.6115], ["O", 0.4062, 0.1481, 0.7717], ["O", 0.9009, 0.8542, 0.857], ["Hf", 0.8361, 0.6248, 0.7328], ["O", 0.8031, 0.9578, 0.6949], ["O", 0.3894, 0.261, 0.9454], ["O", 0.6754, 0.2216, 0.87], ["O", 0.6483, 0.138, 0.9697], ["O", 0.9537, 0.8709, 0.7789], ["Hf", 0.0598, 0.6328, 0.5621], ["O", 0.7375, 0.8413, 0.5396], ["O", 0.3583, 0.6354, 0.6581], ["O", 0.0599, 0.2967, 0.8147], ["O", 0.7624, 0.7723, 0.7425], ["O", 0.7245, 0.3784, 0.5927], ["Hf", 0.9854, 0.0084, 0.9332], ["O", 0.1763, 0.4748, 0.788], ["O", 0.9871, 0.3604, 0.7315], ["O", 0.2351, 0.1546, 0.8353], ["O", 0.9597, 0.1549, 0.7036], ["O", 0.1324, 0.6923, 0.9772], ["O", 0.3095, 0.3797, 0.5025], ["Hf", 0.282, 0.4912, 0.6414], ["O", 0.1373, 0.729, 0.7982], ["Hf", 0.7956, 0.7746, 0.5994], ["O", 0.1181, 0.7506, 0.7142], ["O", 0.2948, 0.9353, 0.7158], ["O", 0.6785, 0.3519, 0.6836], ["O", 0.1606, 0.5426, 0.6933], ["Hf", 0.9976, 0.4563, 0.7935], ["O", 0.1119, 0.7691, 0.6115], ["Hf", 0.6022, 0.0009, 0.8041], ["O", 0.7742, 0.6042, 0.5972], ["Hf", 0.376, 0.7723, 0.6894], ["O", 0.6365, 0.3708, 0.523], ["Hf", 0.2985, 0.0651, 0.5472], ["Hf", 0.3668, 0.2188, 0.6265], ["O", 0.2154, 0.936, 0.5692], ["O", 0.6393, 0.3773, 0.8124], ["O", 0.4932, 0.0897, 0.8428], ["Hf", 0.1118, 0.8866, 0.7546], ["O", 0.6625, 0.8372, 0.6336], ["O", 0.6014, 0.6059, 0.8684], ["Hf", 0.9702, 0.6997, 0.8682], ["Hf", 0.7846, 0.0097, 0.544], ["Hf", 0.7782, 0.2587, 0.8214], ["O", 0.8611, 0.4135, 0.83], ["O", 0.4898, 0.3437, 0.754], ["Hf", 0.4526, 0.6685, 0.8891], ["O", 0.134, 0.9445, 0.9553], ["O", 0.747, 0.4643, 0.89], ["O", 0.8339, 0.353, 0.9648], ["O", 0.9158, 0.6168, 0.9159], ["Hf", 0.3365, 0.0267, 0.8291], ["Hf", 0.9222, 0.019, 0.662], ["O", 0.1323, 0.7753, 0.534], ["O", 0.6943, 0.5876, 0.5051], ["Hf", 0.6139, 0.4991, 0.9251]]}, "structure_after_r2scan": {"lattice_angstrom": [[12.012, 0.0, 0.0], [0.0, 12.012, 0.0], [0.0, 0.0, 31.758]], "sites_fractional": [["In", 0.0404, 0.0344, 0.467], ["In", 0.2471, 0.2625, 0.4695], ["In", 0.9966, 0.4874, 0.4782], ["In", 0.219, 0.7269, 0.4767], ["In", 0.5264, 0.0164, 0.467], ["In", 0.7398, 0.2571, 0.4843], ["In", 0.5485, 0.499, 0.4764], ["In", 0.7368, 0.7496, 0.4798], ["P", 0.1146, 0.376, 0.4247], ["As", 0.384, 0.1377, 0.4241], ["P", 0.1346, 0.8752, 0.4268], ["As", 0.3803, 0.6165, 0.4309], ["P", 0.6384, 0.3699, 0.4235], ["As", 0.8779, 0.138, 0.429], ["P", 0.6254, 0.8658, 0.4258], ["As", 0.8844, 0.6373, 0.4315], ["In", 0.0015, 0.2494, 0.377], ["In", 0.2544, 0.0046, 0.3788], ["In", 0.0071, 0.754, 0.3788], ["In", 0.2497, 0.5018, 0.3805], ["In", 0.5104, 0.2579, 0.3762], ["In", 0.7527, 0.0022, 0.3812], ["In", 0.4963, 0.7424, 0.3793], ["In", 0.7559, 0.5087, 0.3803], ["P", 0.125, 0.125, 0.3309], ["As", 0.375, 0.375, 0.3309], ["P", 0.125, 0.625, 0.3309], ["As", 0.375, 0.875, 0.3309], ["P", 0.625, 0.125, 0.3309], ["As", 0.875, 0.375, 0.3309], ["P", 0.625, 0.625, 0.3309], ["As", 0.875, 0.875, 0.3309], ["In", 0.004, 0.0, 0.2837], ["In", 0.246, 0.25, 0.2837], ["In", 0.004, 0.5, 0.2837], ["In", 0.246, 0.75, 0.2837], ["In", 0.504, 0.0, 0.2837], ["In", 0.746, 0.25, 0.2837], ["In", 0.504, 0.5, 0.2837], ["In", 0.746, 0.75, 0.2837], ["P", 0.125, 0.375, 0.2364], ["As", 0.375, 0.125, 0.2364], ["P", 0.125, 0.875, 0.2364], ["As", 0.375, 0.625, 0.2364], ["P", 0.625, 0.375, 0.2364], ["As", 0.875, 0.125, 0.2364], ["P", 0.625, 0.875, 0.2364], ["As", 0.875, 0.625, 0.2364], ["In", 0.004, 0.25, 0.1891], ["In", 0.246, 0.0, 0.1891], ["In", 0.004, 0.75, 0.1891], ["In", 0.246, 0.5, 0.1891], ["In", 0.504, 0.25, 0.1891], ["In", 0.746, 0.0, 0.1891], ["In", 0.504, 0.75, 0.1891], ["In", 0.746, 0.5, 0.1891], ["P", 0.125, 0.125, 0.1418], ["As", 0.375, 0.375, 0.1418], ["P", 0.125, 0.625, 0.1418], ["As", 0.375, 0.875, 0.1418], ["P", 0.625, 0.125, 0.1418], ["As", 0.875, 0.375, 0.1418], ["P", 0.625, 0.625, 0.1418], ["As", 0.875, 0.875, 0.1418], ["In", 0.9958, 0.0108, 0.0961], ["In", 0.2431, 0.2525, 0.0917], ["In", 0.0024, 0.5013, 0.0951], ["In", 0.2499, 0.7456, 0.0957], ["In", 0.5028, 0.0033, 0.0923], ["In", 0.7497, 0.2425, 0.0943], ["In", 0.5044, 0.4978, 0.0938], ["In", 0.7418, 0.7507, 0.0924], ["P", 0.1131, 0.38, 0.0428], ["As", 0.3743, 0.1287, 0.0417], ["P", 0.1118, 0.8704, 0.057], ["As", 0.3788, 0.6271, 0.0448], ["P", 0.6069, 0.3493, 0.0505], ["As", 0.8855, 0.1357, 0.0428], ["P", 0.6293, 0.8832, 0.0414], ["As", 0.8688, 0.6152, 0.0457], ["In", 0.987, 0.2812, 0.9861], ["In", 0.2407, 0.9808, 0.0103], ["In", 0.9825, 0.7669, 0.0057], ["In", 0.2121, 0.5373, 0.0032], ["In", 0.5132, 0.2347, 0.9867], ["In", 0.7596, 0.0079, 0.9938], ["In", 0.4871, 0.774, 0.9978], ["In", 0.7496, 0.4552, 0.0098], ["Hf", 0.5218, 0.9446, 0.6078], ["O", 0.3844, 0.3389, 0.8422], ["O", 0.3586, 0.4335, 0.5911], ["O", 0.7637, 0.2956, 0.7514], ["O", 0.2091, 0.2578, 0.7515], ["Hf", 0.2288, 0.3119, 0.8171], ["O", 0.2211, 0.908, 0.8004], ["O", 0.5975, 0.9884, 0.7421], ["Hf", 0.3241, 0.38, 0.9117], ["Hf", 0.1726, 0.6052, 0.7586], ["O", 0.2972, 0.841, 0.6441], ["Hf", 0.7386, 0.2223, 0.9252], ["O", 0.6179, 0.823, 0.8108], ["Hf", 0.2079, 0.7956, 0.9426], ["Hf", 0.4985, 0.7194, 0.7808], ["O", 0.0146, 0.5314, 0.8466], ["O", 0.6439, 0.0496, 0.5839], ["O", 0.8521, 0.3899, 0.4982], ["Hf", 0.0271, 0.9121, 0.5682], ["O", 0.9006, 0.1574, 0.7925], ["O", 0.057, 0.931, 0.6885], ["O", 0.7984, 0.494, 0.7688], ["O", 0.4303, 0.1577, 0.6902], ["O", 0.6424, 0.1597, 0.7926], ["O", 0.427, 0.0114, 0.5184], ["Hf", 0.2802, 0.7835, 0.5797], ["Hf", 0.3665, 0.2748, 0.7253], ["O", 0.8882, 0.8238, 0.6495], ["O", 0.3041, 0.9242, 0.876], ["Hf", 0.4333, 0.0163, 0.7257], ["O", 0.2901, 0.6973, 0.9016], ["O", 0.8237, 0.6617, 0.8191], ["O", 0.0465, 0.1537, 0.9422], ["O", 0.1855, 0.3276, 0.878], ["O", 0.852, 0.9634, 0.5942], ["O", 0.8327, 0.0763, 0.9365], ["O", 0.2328, 0.1333, 0.6542], ["O", 0.3434, 0.3532, 0.6697], ["Hf", 0.5164, 0.2499, 0.8173], ["O", 0.0447, 0.0228, 0.6167], ["Hf", 0.0254, 0.4765, 0.6698], ["O", 0.9968, 0.5915, 0.7614], ["O", 0.7035, 0.5658, 0.7029], ["O", 0.6109, 0.3363, 0.9418], ["O", 0.1795, 0.1105, 0.4994], ["O", 0.9272, 0.6241, 0.6888], ["O", 0.4738, 0.5298, 0.5341], ["Hf", 0.654, 0.8783, 0.6968], ["Hf", 0.0441, 0.2281, 0.8838], ["Hf", 0.7776, 0.4874, 0.5411], ["O", 0.0135, 0.0534, 0.8695], ["O", 0.6767, 0.0806, 0.491], ["O", 0.9432, 0.9874, 0.5198], ["Hf", 0.9444, 0.006, 0.8145], ["O", 0.3318, 0.6752, 0.7571], ["Hf", 0.6495, 0.4216, 0.7417], ["O", 0.4392, 0.8279, 0.581], ["Hf", 0.5276, 0.4189, 0.5784], ["Hf", 0.6948, 0.2111, 0.5991], ["O", 0.4424, 0.5067, 0.9128], ["O", 0.2275, 0.6116, 0.5898], ["Hf", 0.2453, 0.7886, 0.8456], ["O", 0.7994, 0.1682, 0.6449], ["O", 0.7885, 0.1873, 0.5492], ["O", 0.904, 0.8909, 0.971], ["O", 0.7695, 0.9855, 0.8141], ["Hf", 0.7099, 0.5286, 0.8291], ["O", 0.8746, 0.4077, 0.6578], ["O", 0.4039, 0.7255, 0.8336], ["O", 0.0728, 0.048, 0.7712], ["O", 0.3319, 0.8507, 0.98], ["O", 0.9352, 0.7674, 0.5649], ["Hf", 0.9198, 0.4723, 0.8942], ["O", 0.4346, 0.94, 0.7873], ["O", 0.6515, 0.5635, 0.9756], ["Hf", 0.8349, 0.2776, 0.6945], ["O", 0.0315, 0.6061, 0.6265], ["Hf", 0.1913, 0.9799, 0.6472], ["O", 0.8739, 0.237, 0.8778], ["O", 0.1063, 0.7976, 0.8874], ["O", 0.5087, 0.9541, 0.6715], ["O", 0.3291, 0.6988, 0.5262], ["O", 0.5205, 0.7452, 0.936], ["O", 0.5654, 0.5141, 0.6253], ["O", 0.2326, 0.4676, 0.9471], ["Hf", 0.7192, 0.5005, 0.644], ["O", 0.4991, 0.7823, 0.7216], ["O", 0.9382, 0.545, 0.5412], ["O", 0.5287, 0.2605, 0.6042], ["O", 0.1299, 0.4102, 0.6316], ["O", 0.1399, 0.5759, 0.5097], ["O", 0.298, 0.2213, 0.5687], ["O", 0.0138, 0.3631, 0.9235], ["Hf", 0.0427, 0.2042, 0.7532], ["Hf", 0.0272, 0.7486, 0.6645], ["Hf", 0.3064, 0.5269, 0.5372], ["O", 0.5952, 0.5847, 0.78], ["Hf", 0.7859, 0.8203, 0.8036], ["O", 0.3987, 0.0566, 0.605], ["O", 0.4057, 0.1547, 0.7725], ["O", 0.9038, 0.8511, 0.851], ["Hf", 0.8311, 0.6314, 0.7376], ["O", 0.7778, 0.9785, 0.6924], ["O", 0.383, 0.2663, 0.9461], ["O", 0.6598, 0.2276, 0.8681], ["O", 0.644, 0.1296, 0.9673], ["O", 0.9579, 0.8672, 0.7739], ["Hf", 0.0564, 0.6465, 0.5646], ["O", 0.73, 0.846, 0.5376], ["O", 0.3517, 0.6242, 0.6666], ["O", 0.0509, 0.2935, 0.8132], ["O", 0.7516, 0.78, 0.7412], ["O", 0.7238, 0.3866, 0.5931], ["Hf", 0.9839, 0.9994, 0.9305], ["O", 0.1739, 0.4635, 0.7904], ["O", 0.981, 0.3589, 0.7304], ["O", 0.22, 0.1494, 0.8336], ["O", 0.9558, 0.1515, 0.7006], ["O", 0.1292, 0.6886, 0.9788], ["O", 0.3058, 0.3967, 0.5007], ["Hf", 0.2729, 0.492, 0.6426], ["O", 0.128, 0.7066, 0.8111], ["Hf", 0.7873, 0.7856, 0.5967], ["O", 0.1502, 0.7477, 0.7152], ["O", 0.2789, 0.942, 0.7156], ["O", 0.6766, 0.3565, 0.6828], ["O", 0.1666, 0.525, 0.7011], ["Hf", 0.9792, 0.4466, 0.7917], ["O", 0.108, 0.8015, 0.6138], ["Hf", 0.5938, 0.0018, 0.8051], ["O", 0.7701, 0.6149, 0.5984], ["Hf", 0.3395, 0.7589, 0.6976], ["O", 0.6303, 0.3806, 0.5242], ["Hf", 0.2981, 0.0718, 0.5453], ["Hf", 0.362, 0.2139, 0.6254], ["O", 0.2126, 0.9534, 0.5766], ["O", 0.6408, 0.3786, 0.8115], ["O", 0.4854, 0.0912, 0.8444], ["Hf", 0.1181, 0.896, 0.75], ["O", 0.6555, 0.8363, 0.6332], ["O", 0.5953, 0.5984, 0.8671], ["Hf", 0.9897, 0.7042, 0.8579], ["Hf", 0.7734, 0.0172, 0.5385], ["Hf", 0.7745, 0.2509, 0.8204], ["O", 0.8538, 0.4068, 0.8325], ["O", 0.4928, 0.3525, 0.7537], ["Hf", 0.4527, 0.6663, 0.8916], ["O", 0.1308, 0.9435, 0.9562], ["O", 0.7519, 0.4785, 0.8918], ["O", 0.8251, 0.3365, 0.966], ["O", 0.9334, 0.6311, 0.9095], ["Hf", 0.329, 0.0284, 0.8293], ["Hf", 0.9044, 0.0176, 0.657], ["O", 0.1318, 0.791, 0.5353], ["O", 0.6915, 0.5942, 0.5045], ["Hf", 0.611, 0.4923, 0.9249]]}, "definitions": "The barrier for holes is the channel's valence edge less the insulator's, and that for electrons is the insulator's conduction edge less the channel's. By our own rule, the glass's valence edge passes over one filled level for every 20 anions, which in oxides usually puts it 0.2 to 0.7 eV under the highest, and with nitrogen can put it further. Its conduction edge passes over up to as many empty levels that are spread over fewer than ten atoms.", "run_times": ["r²SCAN and HSE06 on the channel's crystal in our DFT code (8 atoms): 118 s on 16 vCPUs (AMD EPYC).", "melt, quench and vibrations of the glass with PET-MAD, 6 runs (99 atoms): 858 to 1,550 s each on 4 vCPUs (AMD EPYC, Intel Xeon).", "r²SCAN relaxation of the glass in our DFT code, 6 runs (99 atoms): 121 to 575 s each on 16 vCPUs (AMD EPYC, Intel Xeon).", "levels of the glass in our DFT code, once with HSE06 and twice with dielectric-dependent PBE0, 6 runs (99 atoms): 457 to 883 s each on 16 vCPUs (AMD EPYC, Intel Xeon).", "melt and quench of the insulator on the channel with PET-MAD, 10 runs (244 atoms): 609 to 1,620 s each on 16 vCPUs (AMD EPYC, Intel Xeon).", "r²SCAN relaxation of the stack in our DFT code, 10 runs (244 atoms): 411 to 1,576 s each on 16 vCPUs (AMD EPYC, Intel Xeon)."]}